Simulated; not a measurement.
{"formula": "Li2PbPaBr8", "space_group": "P-1", "property": "band gap", "method": {"name": "HSE06, without phonons or spin–orbit coupling", "program": "dft", "known_error": "We have no test on such magnets, and in our tests on four magnetic dioxides of actinides HSE06 missed the measured gap by 0.3 eV on average."}, "notes": ["Spin–orbit coupling, which is left out, splits a partly filled f shell, and may change this gap markedly.", "Coordinates of k are in the reciprocal axes of the conventional cell.", "The remaining notes are on the crystal's structure and ground state.", "Few compounds of Pa have been made, so a missing competing phase is likelier than usual.", "A partly filled 5f shell has several states in r²SCAN, and a calculation can end in one that is up to 0.1 eV per atom above the lowest, with another gap and another ranking of the magnetic orders.", "r²SCAN puts the filled 5f levels of protactinium too high and the empty ones too low, so the real gap may be much wider than r²SCAN's, as it was by 1.5 to 2 eV in our tests of three dioxides.", "r²SCAN+rVV10 can choose the wrong magnetic order, or give one to a crystal that really has none."], "caution": "The crystal's structure or ground state is in some doubt; see the notes after the results.", "values": {"band_gap_eV": 3.22, "gap_type": "direct", "valence_top_at": "Γ", "conduction_bottom_at": "Γ", "least_direct_gap_eV": 3.22, "band_gap_with_spin_orbit_eV": null}, "structure": {"cell": {"a": 6.79, "b": 6.917, "c": 8.763, "alpha": 71.98, "beta": 89.99, "gamma": 78.55}, "sites": [["Li", "2i", 0.4607, 0.3515, 0.1748], ["Pb", "1a", 0, 0, 0], ["Pa", "1b", 0, 0, 0.5], ["Br", "2i", 0.1236, 0.2375, 0.6741], ["Br", "2i", 0.0976, 0.2683, 0.2013], ["Br", "2i", 0.3823, 0.7514, 0.5428], ["Br", "2i", 0.4137, 0.738, 0.0666]], "relaxed_in": "r²SCAN+rVV10", "starting_structure": "a calculated one from the Alexandria database"}, "ground_state": {"method": "r²SCAN+rVV10", "program": "dft", "energy_above_hull_meV_per_atom": 44, "band_gap_eV": 1.2, "band_gap_with_spin_orbit_eV": 1.02, "magnetic_order": "ferromagnetic", "kind_of_order_is_decided_in_this_method": false}, "notes_on_the_results": {"notes": ["Both edges belong to the majority spin.", "The valence bands are as high at the zone-boundary point k = (0, 0, 0.5), to within 0.01 eV.", "HSE06 with spin–orbit coupling isn't set up here for magnets. The change that the coupling makes in r²SCAN+rVV10 would leave a gap of 3.04 eV, but what it does to this partly filled shell there needn't hold in HSE06.", "The remaining notes are on the crystal's structure and ground state.", "The ground state's moments on protactinium are the spins alone, without the orbital moments that spin–orbit coupling brings. The real moments on protactinium, and their order, may be quite different, or they may vanish.", "The magnetic order is undecided, since the lowest states are too close to rank with confidence."]}, "run_times": {"this_property": ["HSE06 single point with band energies, 2 runs (12 atoms, 18 k-points, bands at 6 k-points, spin-polarised): 5.9 to 6.5 min each on 16 vCPUs (Intel Xeon).", "PBEsol+U single point, 2 runs (12 atoms, 12 k-points, spin-polarised): 22 to 35 s each on 4 vCPUs (Intel Xeon).", "PBEsol+U search for the lowest filling of the orbitals (12 atoms, 12 k-points, spin-polarised, light settings): 50 s on 4 vCPUs (Intel Xeon).", "Together these used 3.4 vCPU-hours."]}}